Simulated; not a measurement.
{"formula": "La2ZrS5", "space_group": "Pnma", "property": "effective masses", "method": {"name": "r²SCAN without spin–orbit coupling or phonons, as the bare bands' conductivity masses, averaged over each edge's carriers at 300 K", "program": "The DFT code and BoltzTraP2 26.3.1", "known_error": "In our tests against HSE06 with spin–orbit coupling, r²SCAN's mean masses were 8% off for the electrons of 12 semiconductors and 13% off for the holes of nine, which were mostly too light."}, "notes": ["A carrier's mass is the harmonic mean over directions.", "The distance to the next band is the least at one k-point, among the states within 0.1 eV of the edge.", "The remaining notes are on the crystal's structure and ground state.", "The gap in r²SCAN is typically 20 to 30% too narrow, by our tests."], "structure": {"cell": {"a": 11.599, "b": 8.224, "c": 7.445}, "sites": [["La", "8d", 0.1724, 0.0013, 0.0529], ["Zr", "4c", 0.0093, 0.25, 0.5729], ["S", "4c", 0.0046, 0.25, 0.9417], ["S", "4c", 0.19, 0.25, 0.3576], ["S", "4c", 0.2932, 0.25, 0.8368], ["S", "8d", 0.0762, 0.5339, 0.6739]], "relaxed_in": "r²SCAN", "starting_structure": "a measured one from the Crystallography Open Database"}, "values": {"electron_mass_mₑ": 0.86, "electron_masses_by_direction_mₑ": {"along b": 0.72, "along c": 0.84, "along a": 1.1}, "electron_density_of_states_mass_mₑ": 0.84, "effective_density_of_conduction_states_at_300_K_per_cm3": 1.9e+19, "conduction_bottom_at": "Γ", "distance_to_the_next_conduction_band_eV": 0.3, "hole_mass_mₑ": 0.62, "hole_masses_by_direction_mₑ": {"along c": 0.45, "along b": 0.58, "along a": 1.2}, "hole_density_of_states_mass_mₑ": 0.62, "effective_density_of_valence_states_at_300_K_per_cm3": 1.2e+19, "valence_top_at": "Γ", "distance_to_the_next_valence_band_eV": 0.27}, "ground_state": {"method": "r²SCAN", "program": "dft", "energy_above_hull_meV_per_atom": 0, "magnetic_order": "none"}, "run_times": {"this_property": ["r²SCAN single point with band energies, 6 runs (32 atoms, 18 k-points): from 10 s (bands at 5 k-points) to 95 s (bands at 191 k-points) on 16 vCPUs (AMD EPYC), summing to 5.8 min.", "BoltzTraP2, band interpolation and Boltzmann transport (32 atoms, 7 bands, 309 irreducible k-points): 10 s on 4 vCPUs (AMD EPYC).", "Together these used 93 vCPU-minutes."]}}